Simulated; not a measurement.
{"formula": "Sr3Au2Ge4", "space_group": "C2/m", "property": "optical response and colour of a metal", "method": {"name": "r²SCAN", "program": "dft", "known_error": "In our tests on 21 metals, its reflectance near 633 nm missed the measured one by 4 percentage points in the median, but by 19 to 28 in copper, TiN and AuAl₂, and in an earlier test by 38 in VN."}, "notes": ["The spectrum is that of independent particles, without local fields or spin–orbit coupling. The free electrons' damping isn't calculated, but taken as 0.1 eV. The transitions between bands are smeared by 0.1 eV, and their lifetimes, which would smooth peaks and dips, are left out.", "A reflectance is a flat surface's at normal incidence, and the colour is that of its mirror reflection in daylight. They and ε are means over polarisations. The film is free-standing and has that mean ε, and the sunlight is AM1.5G. The sphere is far smaller than the wavelength, and a value for a range is a mean over photon energy.", "r²SCAN puts the filled d bands of Au too high, so any transitions from them begin too low, in a true metal by some tenths of an eV.", "The lowest plasmon is taken as the first energy at which ε₁ rises through zero with an ε₂ under 2, or under 5 if that zero is sharp. The strongest peak of energy loss can lie far higher. Over 8 eV ε₁ often grazes zero, so the plasmon can be many eV wide, and another zero could have counted. Its energy hasn't been tested against measurement."], "values": {"unscreened_plasma_energy_of_free_electrons_eV": 2.87, "least_unscreened_plasma_energy_over_polarisations_eV": 1.68, "polarisation_of_plasmon_and_onset": "in the direction in which the crystal conducts best", "lowest_plasmon_eV": 12.29, "interband_onset_eV": null, "reflectance_percent": {"450 nm": 42, "550 nm": 44, "633 nm": 42, "650 nm": 42}, "permittivity_at_633_nm": {"ε1": 3.6, "ε2": 14}, "interband_ε2": {"0.5 eV": 22, "0.75 eV": 31, "1 eV": 22, "1.25 eV": 18, "1.5 eV": 14, "2 eV": 14, "3 eV": 11, "5 eV": 5.7}, "colour_CIELAB": {"L*": 72, "a*": -2, "b*": 1, "C*": 2}, "sunlight_absorbed_by_an_opaque_piece_percent": 55, "daylight_through_a_10_nm_film_percent": 33, "width_of_hyperbolic_range_eV": 0.13, "absorption_of_a_small_sphere_in_water_um2_per_um3": {"400 to 700 nm": 14, "700 to 1350 nm": 6.3}, "mean_interband_ε2_from_800_to_2500_nm": 23}, "structure": {"cell": {"a": 11.945, "b": 4.362, "c": 8.85, "beta": 98.05}, "sites": [["Sr", "2a", 0, 0, 0], ["Sr", "4i", 0.3331, 0, 0.3329], ["Au", "4i", 0.3915, 0, 0.7193], ["Ge", "4i", 0.0536, 0, 0.3908], ["Ge", "4i", 0.279, 0, 0.9404]], "relaxed_in": "r²SCAN", "starting_structure": "a calculated one from the Alexandria database"}, "ground_state": {"method": "r²SCAN", "program": "dft", "energy_above_hull_meV_per_atom": 5, "magnetic_order": "none"}, "notes_on_the_results": {"notes": ["The free electrons' plasma energy is 2.87 eV (3.9 along b, 2.6 at 37° from a and 1.7 at 45° from c). The plasmon is given for light polarised in the direction in which the crystal conducts best. That polarisation's ε₁ first rises through zero at 0.71 eV, but with an ε₂ of 23 that is too damped to count as a plasmon. The lowest zero that is sharp, or has little loss, is the plasmon at 12.29 eV.", "Up to 8 eV, the mean ε₂ of the transitions between bands has a local peak of 34 at 0.7 eV. For light polarised in the direction in which the crystal conducts best, the ε₂ of the transitions between bands is already over 1 at 0.3 eV, the lowest energy that is looked at, so no onset is given. A clear window, in which it stays under 1 just above the plasmon, is looked for only where the plasmon lies under 5 eV.", "At 633 nm, by axis, ε is −1.1 + 21i along b, 5.1 + 10i at 23° from c and 6.8 + 11i at 15° from a. Depending on the polarisation, the reflectance runs from 24 to 55%, a contrast of 31 points.", "The absorption of a small sphere of it in water has no strong, clear peak between 0.5 and 5 eV, but rises to 75 μm² per μm³ by 5 eV. The sphere's plasmon needs ε₁ near −3.5 and a small ε₂.", "From 0.37 eV to 0.50 eV the crystal is hyperbolic: ε₁ is negative for one polarisation and positive for another, and in both larger in size than ε₂. The loss matters least at 0.40 eV, where ε is −59 + 40i along b and 36 + 25i at 22° from c. Its lower end is set by the positive ε₁, and just beyond it ε is 22 + 22i at 17° from c. Its upper end is set by the negative ε₁, and just beyond it ε is −27 + 27i along b."]}, "run_times": {"this_property": ["r²SCAN single point with independent-particle optics (9 atoms, 288 k-points, 79 empty bands, k·p interpolation between the k-points): 39 min on 4 vCPUs (AMD EPYC)."]}}